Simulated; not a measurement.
{"formula": "Fe3Al2Si4", "space_group": "Cmcm", "property": "relaxed structure and ground state", "method": {"name": "PBE+D3", "program": "dft", "in_general": "The crystal is relaxed with density functional theory in a plane-wave PAW code, using PBE+D3, with spin. That is PBE, a GGA functional, with the D3(BJ) correction for dispersion forces. DFT starts from a learned potential's guess (PET-MAD or PET-OMat) where that lies near the starting structure, and from the starting structure too where the guess goes far. A few collinear magnetic orders are tried wherever a moment survives, and the relaxation keeps the starting symmetry unless such an order lowers it. All this is at 0 K, for perfectly ordered crystals, without zero-point energy, spin–orbit coupling or a Hubbard U."}, "values": {"volume_Å3_per_atom": 12.1, "density_g_per_cm3": 5.09, "formation_energy_eV_per_atom": -0.524, "band_gap_eV": 0.0, "magnetic_order": "none"}, "structure": {"cell": {"a": 3.624, "b": 12.074, "c": 9.957}, "sites": [["Fe", "4c", 0, 0.147, 0.25], ["Fe", "8f", 0, 0.3505, 0.1258], ["Al", "8f", 0, 0.4427, 0.6092], ["Si", "4c", 0, 0.7584, 0.25], ["Si", "4c", 0, 0.9542, 0.25], ["Si", "8f", 0, 0.1799, 0.0131]], "relaxed_in": "PBE+D3", "starting_structure": "a measured one from the Crystallography Open Database", "before_relaxation": {"space_group": "Cmcm", "cell": {"a": 3.669, "b": 12.385, "c": 10.147}, "sites": [["Fe", "4c", 0, 0.1472, 0.25], ["Fe", "8f", 0, 0.351, 0.1254], ["Al", "8f", 0, 0.4425, 0.6086], ["Si", "4c", 0, 0.7604, 0.25], ["Si", "4c", 0, 0.9552, 0.25], ["Si", "8f", 0, 0.1809, 0.015]]}}, "measured": ["Measured at 293 K: a = 3.669 Å, b = 12.385 Å and c = 10.147 Å (Yanson et al., Acta Crystallographica C, 1996; COD 2005762). The relaxed volume is 5.5% smaller. In the measured cell, the relaxed fractional coordinates put every atom within 0.03 Å of its measured place."], "notes_on_the_results": {"notes": ["Relaxed Fe₃Al₂Si₄: space group Cmcm, 18 atoms in the primitive cell, 12.10 Å³ per atom, 5.09 g/cm³", "Neighbours: Fe1 has 5 Si (2 at 2.26, 1 at 2.33 and 2 at 2.39 Å), 4 Al at 2.53 Å and 2 Fe at 2.75 Å. Fe2 has 7 Si at 2.31 to 2.53 Å, 2 Fe at 2.47 and 2.75 Å and 2 Al at 2.50 and 2.59 Å. Al has 4 Fe (1 at 2.50, 2 at 2.53 and 1 at 2.59 Å), 5 Si (2 at 2.53, 2 at 2.61 and 1 at 2.80 Å) and 2 Al at 2.58 and 2.80 Å. Si1 has 6 Fe (2 at 2.26 and 4 at 2.46 Å), 3 Si (1 at 2.36 and 2 at 2.72 Å) and 2 Al at 2.80 Å. Si2 has 5 Fe (1 at 2.33 and 4 at 2.53 Å), 1 Si at 2.36 Å and 4 Al at 2.61 Å. Si3 has 4 Fe (2 at 2.31, 1 at 2.34 and 1 at 2.39 Å), 3 Si (2 at 2.49 and 1 at 2.72 Å) and 2 Al at 2.53 Å.", "Formation energy: −0.524 eV per atom, from ferromagnetic bcc Fe (space group Im-3m), fcc Al (space group Fm-3m) and Si (space group Fd-3m).", "Magnetism: no moments. No lower state came from starting with parallel or opposed spins.", "Band gap (PBE+D3): none, so it is a metal. Its electrons could fill whole bands, but these overlap the next by at least 1.52 eV. The density of states at the Fermi level, averaged over about 0.1 eV, is 0.20 per eV per atom."]}, "run_times": {"this_calculation": ["PBE+D3 single point, 13 runs (18 atoms): from 12 s (180 k-points, spin-polarised, light settings) to 45 s (162 k-points, spin-polarised, light settings) on 4 vCPUs (AMD EPYC), summing to 5.4 min.", "PBE+D3 single point, 7 runs (spin-polarised, light settings): from 6 s to 15 s (both of those: 18 atoms, 180 k-points) on 16 vCPUs, summing to 74 s.", "PBE+D3 relaxation (18 atoms, 180 k-points, 6 steps): 15 s on 16 vCPUs (Intel Xeon).", "PBE+D3 single point with band energies (18 atoms, 192 k-points, bands at 187 k-points): 13 s on 16 vCPUs (Intel Xeon).", "s-dftd3, D3 dispersion energies at several volumes (18 atoms): 1 s on 4 vCPUs (AMD EPYC).", "Together these used 49 vCPU-minutes."]}}